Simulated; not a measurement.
{"material": "amorphous Ti₄₂Al₂₉Hf₂₉ oxide", "nominal_atomic_percent": {"Al": 10.16, "Hf": 10.16, "O": 64.97, "Ti": 14.71}, "how_its_cells_were_made": "The learned potential PET-MAD-S 1.6 cooled 6 melts of about 98 atoms (starting temperature 3700 to 4400 K) at 82 to 96 K/ps, with its pressure corrected to DFT's, to 45% of their starting temperature, and then to 300 K in a few ps. VASP, in r²SCAN+rVV10 without spin, then relaxed each glass's atoms and volume at 0 K. Springs kept the hot anions from pairing. So fast a quench leaves more disorder than a real glass has, and the composition may really crystallise or unmix.", "cell": "Number 4 of 6. One cell's values scatter about the glass's.", "atoms_in_the_cell": {"Al": 10, "Hf": 10, "O": 63, "Ti": 14}, "structure": {"method": "A learned potential's quench, last relaxed in r²SCAN+rVV10 by our DFT code.", "cubic_cell_side_angstrom": 10.36, "positions_angstrom": {"Al": [[2.07, 3.14, 8.53], [3.83, 2.29, 5.81], [1.41, 0.79, 6.88], [4.23, 9.59, 5.96], [6.68, 9.72, 8.16], [4.82, 3.1, 8.36], [0.63, 9.37, 4.29], [0.22, 1.5, 10.11], [0.68, 6.87, 5.61], [1.69, 3.96, 5.67]], "Hf": [[0.96, 9.23, 1.28], [2.97, 3.97, 2.94], [0.66, 1.57, 3.31], [2.65, 8.77, 8.45], [7.71, 9.59, 2.74], [6.74, 1.4, 5.52], [5.75, 4.86, 0.93], [3.85, 6.04, 6.91], [9.3, 3.29, 7.72], [4.46, 7.22, 3.05]], "O": [[7.64, 8.31, 1.19], [5.02, 6.36, 5.13], [6.34, 8.19, 8.96], [10.21, 7.43, 1.77], [5.27, 2.38, 6.79], [0.81, 0.55, 5.21], [7.36, 7.96, 4.06], [4.1, 3.74, 1.29], [9.76, 10.18, 10.14], [10.27, 3.88, 6.04], [0.86, 4.46, 8.25], [1.78, 0.48, 0.22], [4.17, 8.81, 4.3], [3.02, 5.93, 3.35], [8.36, 9.48, 7.58], [6.01, 3.38, 9.59], [0.85, 9.6, 7.65], [2.05, 5.67, 5.95], [1.57, 7.87, 4.38], [3.52, 2.12, 9.17], [8.92, 2.49, 9.68], [3.99, 9.09, 9.86], [4.67, 6.67, 0.8], [0.16, 6.97, 7.32], [7.2, 5.94, 10.31], [1.79, 10.15, 2.96], [2.36, 2.16, 2.33], [5.26, 8.87, 2.02], [9.21, 2.34, 4.04], [1.39, 3.03, 10.29], [6.14, 0.21, 3.62], [7.87, 4.85, 4.9], [3.86, 8.08, 6.93], [10.0, 5.43, 10.33], [2.58, 6.66, 8.52], [2.39, 7.89, 1.87], [8.14, 10.33, 4.88], [8.28, 4.93, 7.99], [2.22, 2.47, 6.59], [3.51, 4.22, 7.92], [5.94, 9.97, 6.55], [6.59, 0.67, 9.31], [9.79, 9.84, 2.87], [3.55, 3.72, 4.86], [7.09, 3.46, 1.35], [0.61, 1.79, 8.25], [1.41, 4.95, 1.87], [7.62, 1.02, 1.61], [5.6, 5.67, 7.92], [8.92, 7.46, 9.25], [7.39, 7.11, 6.45], [4.42, 0.88, 1.46], [4.11, 0.87, 4.86], [6.01, 5.83, 2.83], [10.15, 2.04, 1.52], [9.17, 4.27, 2.43], [3.06, 0.04, 7.1], [1.02, 8.17, 9.73], [9.85, 8.38, 5.36], [8.05, 2.12, 6.78], [6.59, 2.65, 3.95], [1.17, 3.46, 4.02], [0.04, 5.93, 4.21]], "Ti": [[1.32, 6.7, 2.8], [7.22, 2.03, 10.28], [5.38, 8.23, 0.22], [8.17, 8.76, 5.77], [0.09, 4.03, 1.05], [8.69, 6.89, 0.57], [4.46, 10.35, 3.13], [7.89, 2.55, 2.73], [9.85, 9.06, 8.73], [7.21, 6.34, 8.24], [0.77, 6.2, 8.79], [3.14, 1.77, 0.63], [9.51, 4.3, 4.35], [6.79, 6.29, 4.72]]}}, "density": {"method": "The volume that VASP's r²SCAN+rVV10 gave after the learned potential's quench.", "known_error": "It was 4% from the measured density (root mean square) in 45 oxide glasses and dense films.", "g_per_cm3": 5.57}, "thermal_conductivity": {"method": "Calculated by the harmonic theory of Allen and Feldman, in r²SCAN+rVV10 without spin, by our plane-wave PAW DFT code. That relaxed the cell's atoms again at its volume, to 0.003 eV/Å, and found its force constants by perturbation theory, at 500 eV and Γ. They were interpolated to 4×4×4 wavevectors, with the long-ranged forces of the Born charges. A mode's diffusivity sums its couplings to the others by the heat flux, and we gave that sum's delta function a Gaussian's standard deviation of 1.3 meV, which is four spacings of the lower half of the modes. The modes have Bose–Einstein statistics, and the structure is frozen at every temperature. Anharmonicity, the long free paths of sound waves, any electrons' heat and a film's interfaces are left out.", "known_error": "It usually reads low, and it failed its check on films. For about 55 bulk oxide glasses at room temperature, it gave a median 0.8 of the measured value, and 0.65 to 1.1 for eight in ten. About a quarter of those were measured as diffusivities, which we multiplied by our own heat capacities. For 19 oxide and nitride films the median was 0.8 too, but that range was 0.5 to 1.6, and it predicted the changes between one laboratory's films no better than assuming none. In–Zn and In–Ga–Zn oxides read 0.45 to 0.75, and no oxide of Hf or Zr could be checked. Other temperatures are nearly unchecked, and the cold values can be much lower still, as Si₃N₄'s was at 100 K.", "at_300_k_w_per_m_k": 0.976, "along_x_y_and_z_at_300_k_w_per_m_k": [0.896, 1.0, 1.03], "by_temperature_w_per_m_k": {"100 K": 0.393, "150 K": 0.6, "200 K": 0.763, "250 K": 0.886, "300 K": 0.976, "400 K": 1.09, "500 K": 1.16, "600 K": 1.2}}, "dielectric_response": {"method": "Perturbation theory in r²SCAN+rVV10 by our DFT code, on a shifted 2×2×2 mesh, with the ions' part from the harmonic modes at Γ. One soft mode can dominate that part in a cell.", "known_error": "These weren't themselves checked against measurements. In 356 oxide cells both constants were a median 2% above those of a method in VASP, whose static constant erred by about 25% against measured oxides. That one was 1.6 to 1.8 times too high for five of nine films with much La or Zr, and only 0.4 to 0.6 of the four highest measured constants, those of Nb₂O₅, SrTa₂O₆, LaLuO₃ and a bismuth borate.", "electronic_dielectric_constant": 4.38, "static_dielectric_constant": 21.8, "mean_born_charges_e": {"Al": 3.2, "Hf": 5.16, "O": -2.38, "Ti": 4.75}}, "run_times": ["r²SCAN+rVV10 relaxation, perturbation theory with a field and Allen–Feldman sums in our DFT code (97 atoms): 521 s on 16 vCPUs (AMD EPYC)."]}